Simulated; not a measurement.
{"formula": "LaAsO4", "space_group": "P2_1/c", "property": "surface energy and band edges", "of": {"face": "(0 0 1)", "termination": "O, with 2 O at 0.66 Å beneath it as cut"}, "method": {"name": "r²SCAN on a slab, with HSE06 for the band edges that are marked so", "program": "dft", "known_error": "In our tests on ten faces, ionisation energies were on average 0.4 eV off in HSE06 and 0.8 in r²SCAN, and up to 1.1 and 1.7 too low (MgO), and seven faces' affinities 0.3 and 0.4 eV off on average, and up to 0.9 and 1.2; the surface energy is untested."}, "notes": ["The band edges are the crystal's own, and leave out the face's states in the gap.", "The cut breaks 12.2 La–O (2.49 to 2.67 Å) bonds per nm², for the two new faces together.", "The slab is bare and stoichiometric. A learned potential (PET-OMat) chose its cut and starting positions, from which r²SCAN relaxed it, with its middle held. A reconstruction may have been missed.", "The remaining notes are on the crystal's structure and ground state.", "The gap in r²SCAN is typically 20 to 30% too narrow, by our tests."], "structure": {"cell": {"a": 6.777, "b": 7.234, "c": 8.448, "beta": 126.32}, "sites": [["La", "4e", 0.1829, 0.1544, 0.2823], ["As", "4e", 0.3094, 0.6632, 0.1958], ["O", "4e", 0.1067, 0.6597, 0.6103], ["O", "4e", 0.1791, 0.0019, 0.7471], ["O", "4e", 0.3416, 0.6086, 0.0174], ["O", "4e", 0.3986, 0.2142, 0.1195]], "relaxed_in": "r²SCAN", "starting_structure": "a calculated one from the Materials Project", "slab": {"atoms": 72, "thickness_A": 20.4, "surface_cell": {"a": 6.78, "b": 7.23, "gamma": 90.0}}}, "values": {"surface_energy_J_per_m2": 0.67, "ionisation_energy_eV": 7.91, "electron_affinity_eV": 2.77, "ionisation_energy_hse06_eV": 8.74, "electron_affinity_hse06_eV": 2.4, "gap_at_face_eV": 4.79, "filled_surface_states_above_valence_top_eV": 0.35, "tensile_surface_stress_averaged_over_directions_N_per_m": 1.8, "outer_atoms_move_out_from_slab_middle_A": {"O": -0.07}}, "ground_state": {"method": "r²SCAN", "program": "dft", "energy_above_hull_meV_per_atom": 0, "magnetic_order": "none"}, "run_times": {"this_property": ["The learned potential PET-OMat, first guess at the structure, which DFT may not use (24 atoms): 9 s on 4 vCPUs (AMD EPYC).", "The learned potential PET-OMat, screening and relaxations of candidate slabs, 3 runs (at most 128 atoms): from 2.5 min (1 face) to 14 min (16 faces) on 16 vCPUs, summing to 20 min.", "r²SCAN relaxation in a fixed cell (72 atoms, 6 k-points, cell with vacuum, 6 steps): 4 s on one H100 GPU.", "r²SCAN relaxation in a fixed cell, 5 runs (cell with vacuum): from 23 s (48 atoms, 9 k-points, 7 steps) to 3.4 min (120 atoms, 6 k-points, 5 steps) on 16 vCPUs, summing to 6.1 min.", "r²SCAN single point (72 atoms, 6 k-points, cell with vacuum): 3 s on one H100 GPU.", "r²SCAN single point, 3 runs (24 atoms): from 9 s (30 k-points) to 23 s (36 k-points) on 4 vCPUs (Intel Xeon), summing to 47 s.", "r²SCAN single point, 8 runs (cell with vacuum): from 12 s (48 atoms, 4 k-points) to 53 s (120 atoms, 6 k-points) on 16 vCPUs (Intel Xeon), summing to 3.5 min.", "r²SCAN single point with band energies, 3 runs (cell with vacuum): from 54 s (72 atoms, 9 k-points, bands at 20 k-points) to 2.2 min (120 atoms, 6 k-points, bands at 17 k-points) on 16 vCPUs (Intel Xeon), summing to 4.7 min.", "r²SCAN single point with band energies, 2 runs (24 atoms, bands at 1 k-point): 16 s (20 k-points) and 16 s (3×3×3 k-mesh) on 4 vCPUs (Intel Xeon).", "HSE06 single point with band energies (24 atoms, 20 k-points, bands at 2 k-points): 33 s on 16 vCPUs (Intel Xeon).", "HSE06 single point, 3 runs (4 k-points, cell with vacuum): from 45 s (48 atoms) to 1.9 min (72 atoms) on 16 vCPUs (Intel Xeon), summing to 3.5 min.", "Together these used 10 vCPU-hours and 8 s of an H100.", "These runs were for 3 cuts of its faces together."]}}